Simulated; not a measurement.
{"formula": "KEuAsO4", "space_group": "P2_1/m", "property": "refractive index and optical absorption", "method": {"name": "r²SCAN by independent particles, moved to HSE06's gap, without excitons, local fields, phonons or spin–orbit coupling", "program": "dft", "known_error": "We have no test on magnets, and in our tests on 54 other crystals with direct gaps over 1.2 eV, it missed the refractive index measured below the gap by 3% on average."}, "notes": ["The onsets share the error of HSE06's gap. In our tests on three rock-salt chalcogenides of divalent europium, HSE06's gap was 1 to 1.5 eV narrower than the measured one, and we have no test on its other compounds.", "The remaining notes are on the crystal's structure and ground state.", "r²SCAN can make the volume of a compound of divalent Eu 5% too small.", "r²SCAN puts europium's filled 4f states too high, so the real gap may be much wider than r²SCAN's.", "r²SCAN can choose the wrong magnetic order, or give one to a crystal that really has none."], "caution": "Some of these results are doubtful; see the notes after them.", "values": {"refractive_index_at_long_wavelengths": 1.74, "electronic_permittivity": 3.01, "refractive_index_at_589_nm": 1.91, "refractive_index_at_589_nm_by_polarisation": {"nearly perpendicular to the ab plane": 1.85, "along b": 1.92, "at 9° from a": 1.97}, "birefringence_at_long_wavelengths": 0.065, "birefringence_at_589_nm": 0.12, "abbe_number": null, "onset_of_direct_absorption_at_1_per_μm_eV": 2.18, "onset_above_band_gap_eV": 0.23, "onset_of_direct_absorption_at_10_per_μm_eV": 4.14, "direct_absorption_at_589_nm_per_μm": 0.69, "efficiency_of_an_ideal_solar_cell_0.5_μm_thick_by_direct_absorption_percent": 18.4}, "structure": {"cell": {"a": 6.002, "b": 5.831, "c": 7.261, "beta": 106.23}, "sites": [["K", "2e", 0.1958, 0.25, 0.4276], ["Eu", "2e", 0.2841, 0.25, 0.9488], ["As", "2e", 0.7402, 0.25, 0.8162], ["O", "2e", 0.9076, 0.25, 0.0481], ["O", "2e", 0.9184, 0.25, 0.6727], ["O", "4f", 0.4422, 0.5205, 0.2164]], "relaxed_in": "r²SCAN", "starting_structure": "a calculated one from the Open Quantum Materials Database"}, "ground_state": {"method": "r²SCAN", "program": "dft", "energy_above_hull_meV_per_atom": 96, "magnetic_order": "ferromagnetic", "kind_of_order_is_decided_in_this_method": false}, "notes_on_the_results": {"notes": ["Every transition is moved up by 1.79 eV, which makes the least direct gap 1.95 eV, as in HSE06. That is also its band gap.", "The transition across r²SCAN's least direct gap, at Γ, is forbidden or nearly so: its Kane energy 2|p|²/m is under 0.01 eV. No transition at that point up to 3.0 eV higher has a mean Kane energy of 1 eV.", "Some polarisation reaches 1 per μm at 2.11 eV, and at 2.23 eV all of them do, a spread of 0.12 eV. The first polarisation lies at 31° from c and the last at 36° from c, 67° apart.", "Up to 9 eV, the mean ε₂, smoothed by 0.1 eV, has peaks of 1.1 at 2.4 eV, 0.61 at 3.7 eV, 0.88 at 4.3 eV and 0.55 at 5.5 eV.", "Light of 589 nm lies above the direct gap, so the index there is the real part of a complex one, which we haven't tested and which can change fast with the wavelength. The mean index doesn't rise from 656 nm to 486, where it is 1.84 and 1.66, so it has no Abbe number.", "Sunlight (AM1.5G) offers 15.7 mA/cm² above the band gap of 1.95 eV, of which a film 500 nm thick on a mirror, with no reflection at its front, absorbs 12.2. With only the radiative loss of a perfect absorber with that gap, a film's efficiency would be 18.4%. That is as uncertain as the absorption near the edge.", "The shift exceeds the gap that it corrects, so the strength of the absorption near the edge is uncertain. Where that absorption is strong, the index is uncertain too, even at long wavelengths. In a magnet one shift for all transitions is crude, and those within an ion's own shell, which colour many such crystals, are missing. Local fields, which are strong in a molecule or a molecular ion, would lower the index most along its bonds, and can halve the birefringence. r²SCAN misplaces the f levels of Eu, so the transitions from or to them are unreliable.", "The remaining notes are on the crystal's structure and ground state.", "Another structure of this formula, one built by analogy with a form of KBaAsO₄, in space group Pnma, lies 66 meV per atom below the crystal.", "Going by its formulas, the lowest mixture of competing phases holds more trivalent Eu than the crystal does. r²SCAN binds that ion too weakly, and so puts the crystal too low against that mixture.", "The magnetic order is undecided, since the lowest states are too close to rank with confidence."]}, "run_times": {"this_property": ["HSE06 single point with band energies (14 atoms, 30 k-points, bands at 7 k-points, spin-polarised): 53 s on 16 vCPUs (Intel Xeon).", "r²SCAN single point with independent-particle optics (14 atoms, 384 k-points, 146 bands, k·p interpolation between the k-points, spin-polarised): 3.1 min on 16 vCPUs (Intel Xeon).", "r²SCAN single point with independent-particle optics (14 atoms, 384 k-points, 1 k-point for the optics, 42 empty bands, spin-polarised): 2.5 min on 16 vCPUs (Intel Xeon).", "Together these used 1.7 vCPU-hours."]}}